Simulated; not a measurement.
{"material": "GaN with Sc on 58.3% of the cation sites, stress-free", "series": ["GaN with n Sc on cation sites, in a cell of 48 formula units, stress-free: the number n changes"], "method": "Plane-wave PAW DFT in our DFT code, with static nuclei, in a neutral periodic cell of 48 formula units, Sc28Ga20N48. Structures were searched with the learned potential PET-MAD, which also proposed the steps, and relaxed on r²SCAN+rVV10's forces at the k-point (¼, ¼, ¼). Values in r²SCAN, PBEsol and LDA are each relaxed again in that functional, on its own lattice, and HSE06's are single points on the r²SCAN+rVV10 structures. Energies, gaps and charges are taken on four k-points that include Γ, after a search for lower electronic states, which also tries spin in the main method, and in the others if the gap is narrow. A gap is between the last filled and the first empty level there, a defect's included. The smooth cutoff is centred at 570 eV, or 510 eV in HSE06. The cell's size and c/a are free, and it keeps its hexagonal shape. The cations are in one fixed quasi-random arrangement. Coordinations are Hoppe's effective ones, with their weighted bond lengths. The dopants' and vacancies' sites aren't searched again in the reversed state, so it can differ in energy. Uniform reversal is a climbing elastic band on which the columns of atoms along c are held in step. The atoms are otherwise free. A barrier is its top over the starting state. That top wasn't tested for a second unstable direction, so a lower way may lie beside it. The polarisation is half the charge that a reversal moves along c, by Berry phases. Those phases, and the images' and the reversed state's energies, are at (¼, ¼, ¼). The steepest slope is the field along c at which the band's own path would run downhill throughout. Nothing is relaxed in a field, so it only estimates the intrinsic coercive field. Real films switch by nuclei and moving walls, at lower fields. The free path holds no atoms, and its barrier depends on the cell's size. It was searched with PET-MAD, on which its way between the saddles rests. The other methods have only the saddle that is highest in the main one.", "known_errors": ["The checks against measurements give mean differences, for r²SCAN+rVV10 unless another method is named. Our marks were set beforehand. A value's is in brackets, and changes between compositions or stresses have to be within 50% of their size, with 80% going the right way.", "The polarisation, against the remanent one of AlScN, AlBN, AlYN, AlGdN, GaScN and ZnMgO films: 7% off on 15 values (mark 10%); the changes are 37% off; 6 of 6 go the right way. This met our marks.", "The steepest slope of a uniform reversal's energy against its polarisation, in stress-free cells, against alloy films' coercive fields: 4.0 times as large on 9 values (mark 50%). This missed our marks. In clamped AlScN it's 6 times. Films switch by nuclei and moving walls.", "That slope's relative changes, against those of coercive fields: the changes are 39% off; 12 of 14 go the right way. This met our marks.", "Barriers have no measured values. Other dopants weren't checked, nor the effects of vacancies.", "VASP's r²SCAN+rVV10 differs by 1% on 6 barriers (of 228 meV per formula unit on average).", "In undoped crystals, on 24 barriers (of 409 meV per formula unit on average), the differences from the RPA are 3% for r²SCAN+rVV10, 4% for r²SCAN, 8% for PBEsol, 4% for LDA and 2% for HSE06.", "The free path is searched twice, the second time harder, and the lower sound one is kept. ", "Our DFT code warns that the Berry phases' mesh is coarse, but 2×2×4 k-points changed 7 polarisations by 0.2% at most.", "Another quasi-random arrangement of the dopants changed 12 uniform barriers by 4% on average, and 19 meV per formula unit at most."], "starting_state": {"r²SCAN+rVV10": {"a_A": 3.463, "c_A": 4.884, "c_over_a": 1.41, "mean_u": 0.4246, "least_and_most_buckling_of_a_column_A": [0.25, 0.5], "volume_per_cation_site_A3": 25.35, "by_element": {"Sc": {"coordination": 4.1, "bond_A": 2.103, "bader_charge_e": 1.89}, "Ga": {"coordination": 4.0, "bond_A": 1.972, "bader_charge_e": 1.63}, "N": {"coordination": 3.9, "bond_A": 2.039, "bader_charge_e": -1.78}}}, "gap_eV": {"r²SCAN+rVV10": 2.72, "HSE06": 3.5}}, "uniform_reversal": {"by the layered hexagonal structure": {"motion": "Each buckled layer flattens, and buckles the other way.", "barrier_meV_per_formula_unit": {"r²SCAN+rVV10": 31.7, "r²SCAN": 40.6, "PBEsol": 20.7, "LDA": 17.2, "HSE06": 36.1}, "polarisation_uC_per_cm2": {"r²SCAN+rVV10": 74.6, "r²SCAN": 84.4, "PBEsol": 69.1, "LDA": 62.1}, "steepest_slope_as_a_field_there_and_back_MV_per_cm": {"r²SCAN+rVV10": [4.7, 4.3], "r²SCAN": [5.2, 4.9], "PBEsol": [3.4, 3.1], "LDA": [3.2, 3.0]}, "reversed_state's_energy_meV_per_formula_unit": {"r²SCAN+rVV10": 2.5, "r²SCAN": 2.8, "PBEsol": 2.1, "LDA": 2.1}, "r²SCAN+rVV10": {"anions'_mean_travel_against_the_cations_A": 0.725, "effective_charge_of_an_anion_over_that_travel_e": -3.26, "images": {"charge_switched_uC_per_cm2": [0.0, 6.4, 13.7, 22.9, 34.3, 50.6, 74.5, 96.4, 112.2, 124.3, 133.8, 142.2, 149.1], "energy_meV_per_formula_unit": [0.0, 1.3, 5.2, 11.7, 19.7, 27.5, 31.0, 28.4, 22.2, 14.8, 8.4, 3.9, 2.5], "largest_force_left_eV_per_A": 0.03}}, "top": {"r²SCAN+rVV10": {"a_A": 3.552, "c_A": 4.5, "c_over_a": 1.267, "mean_u": 0.4992, "least_and_most_buckling_of_a_column_A": [0.0, 0.01], "volume_per_cation_site_A3": 24.59, "by_element": {"Sc": {"coordination": 4.8, "bond_A": 2.141, "bader_charge_e": 1.89}, "Ga": {"coordination": 4.3, "bond_A": 2.033, "bader_charge_e": 1.65}, "N": {"coordination": 4.5, "bond_A": 2.094, "bader_charge_e": -1.79}}}, "gap_eV": {"r²SCAN+rVV10": 1.7, "HSE06": 2.48}}}}, "lowest_free_path_found": {"search": "PET-MAD relaxed 10 paths, towards 1 reversed state. The one that was kept, by its r²SCAN+rVV10 top, began as the route by the layered hexagonal structure, taken as a moving front. It has 4 high summits in PET-MAD, of which r²SCAN+rVV10 refined 1.", "barrier_meV_per_formula_unit": {"r²SCAN+rVV10": 24.0, "r²SCAN": 29.0, "PBEsol": 17.9, "LDA": 15.5, "HSE06": 26.5}, "r²SCAN+rVV10": {"barrier_eV_per_cell": 1.15, "barrier_over_the_lowest_uniform_one": 0.76, "columns_at_the_top": {"under a fifth of the way": 5, "on their way": 17, "over four fifths of the way": 2}}, "top": {"r²SCAN+rVV10": {"a_A": 3.522, "c_A": 4.638, "c_over_a": 1.317, "mean_u": 0.4962, "least_and_most_buckling_of_a_column_A": [-0.33, 0.3], "volume_per_cation_site_A3": 24.91, "by_element": {"Sc": {"coordination": 4.6, "bond_A": 2.135, "bader_charge_e": 1.89}, "Ga": {"coordination": 3.9, "bond_A": 1.987, "bader_charge_e": 1.64}, "N": {"coordination": 4.2, "bond_A": 2.066, "bader_charge_e": -1.79}}}, "gap_eV": {"r²SCAN+rVV10": 1.8, "HSE06": 2.58}}}, "changes": {"from": "GaN, stress-free", "the barrier to uniform reversal by the layered hexagonal structure, in meV per formula unit": {"r²SCAN+rVV10": -458.5, "r²SCAN": -454.8, "PBEsol": -447.4, "LDA": -469.8, "HSE06": -453.6, "methods_agree_on_the_sign": "yes"}, "the barrier on the lowest free path found, in meV per formula unit": {"r²SCAN+rVV10": -102.2, "r²SCAN": -91.0, "PBEsol": -100.6, "LDA": -111.1, "HSE06": -89.9, "methods_agree_on_the_sign": "yes"}, "the polarisation that reverses by the layered hexagonal structure, in μC/cm²": {"r²SCAN+rVV10": -59.6, "r²SCAN": -49.1, "PBEsol": -64.6, "LDA": -74.5, "methods_agree_on_the_sign": "yes"}}, "r²SCAN+rVV10_structure_at_the_top_by_the_layered_hexagonal_structure": {"cell_A": [[10.657, 0.0, 0.0], [0.0, 12.305, 0.0], [0.0, 0.0, 8.999]], "fractional_positions": {"Sc": "0.9957 0.0081 0.9776; 0.9951 0.1673 0.2374; 0.1634 0.4132 0.2315; 0.9955 0.4960 0.9770; 0.1622 0.7481 0.9797; 0.1619 0.9178 0.2326; 0.9940 0.4986 0.4831; 0.1565 0.7489 0.4817; 0.1629 0.9212 0.7286; 0.3366 0.9999 0.9820; 0.5071 0.2523 0.9826; 0.3339 0.1723 0.2343; 0.3422 0.0010 0.4815; 0.3299 0.1723 0.7319; 0.5066 0.4144 0.7319; 0.3341 0.4941 0.9813; 0.5055 0.7496 0.9765; 0.3357 0.6662 0.2341; 0.3322 0.4908 0.4828; 0.5093 0.7564 0.4854; 0.3322 0.6648 0.7289; 0.6713 0.0011 0.9804; 0.6684 0.1650 0.2391; 0.8255 0.4143 0.2290; 0.8369 0.7472 0.9772; 0.6716 0.6670 0.2319; 0.6686 0.4988 0.4841; 0.8335 0.9179 0.7230", "Ga": "0.1613 0.2502 0.9825; 0.9969 0.0040 0.4817; 0.1625 0.2491 0.4821; 0.9938 0.1751 0.7302; 0.1598 0.4139 0.7306; 0.9980 0.6665 0.2302; 0.9954 0.6627 0.7290; 0.5010 0.4159 0.2342; 0.5031 0.2480 0.4858; 0.5066 0.9164 0.2292; 0.5062 0.9214 0.7330; 0.8324 0.2530 0.9825; 0.6726 0.0018 0.4817; 0.8313 0.2480 0.4833; 0.6697 0.1669 0.7328; 0.8318 0.4144 0.7307; 0.6668 0.4987 0.9810; 0.8346 0.9136 0.2284; 0.8347 0.7537 0.4794; 0.6752 0.6655 0.7296", "N": "0.9892 0.9978 0.2269; 0.1636 0.2466 0.2382; 0.9962 0.1659 0.4859; 0.1614 0.4088 0.4773; 0.9977 0.0144 0.7323; 0.1533 0.2555 0.7252; 0.9962 0.1807 0.9809; 0.1635 0.4077 0.9850; 0.9941 0.5065 0.2306; 0.1589 0.7464 0.2317; 0.9871 0.6692 0.4837; 0.1590 0.9228 0.4804; 0.9969 0.4966 0.7299; 0.1572 0.7471 0.7284; 0.0001 0.6614 0.9752; 0.1646 0.9191 0.9802; 0.3437 0.9977 0.2325; 0.5029 0.2580 0.2303; 0.3354 0.1729 0.4834; 0.5021 0.4061 0.4897; 0.3400 0.9989 0.7297; 0.5095 0.2443 0.7370; 0.3252 0.1732 0.9801; 0.5098 0.4204 0.9751; 0.3400 0.4937 0.2319; 0.5031 0.7573 0.2312; 0.3343 0.6657 0.4819; 0.5157 0.9245 0.4858; 0.3243 0.4919 0.7308; 0.5114 0.7514 0.7303; 0.3341 0.6647 0.9788; 0.5042 0.9174 0.9758; 0.6709 0.9907 0.2318; 0.8310 0.2495 0.2376; 0.6673 0.1651 0.4857; 0.8312 0.4064 0.4800; 0.6652 0.0062 0.7295; 0.8297 0.2523 0.7276; 0.6785 0.1704 0.9861; 0.8225 0.4121 0.9796; 0.6557 0.4971 0.2373; 0.8436 0.7543 0.2285; 0.6777 0.6718 0.4765; 0.8360 0.9190 0.4784; 0.6768 0.5046 0.7286; 0.8347 0.7440 0.7276; 0.6708 0.6562 0.9843; 0.8351 0.9152 0.9700"}}, "run_times": ["one route's r²SCAN+rVV10 relaxations and elastic bands in our DFT code, with starts and steps from PET-MAD (96 atoms): 904 s on 4 vCPUs (AMD EPYC).", "a search for paths with PET-MAD, and its r²SCAN+rVV10 saddles in our DFT code (96 atoms): 2,225 s on 8 vCPUs (AMD EPYC).", "a search for paths with PET-MAD, and its r²SCAN+rVV10 saddles in our DFT code (96 atoms): 4,582 s on 16 vCPUs (AMD EPYC).", "r²SCAN+rVV10 single points in our DFT code, with a search for lower electronic states and Bader charges (96 atoms): 672 s on 8 vCPUs (AMD EPYC).", "the phases, bands and saddle relaxed again in r²SCAN, in our DFT code, with steps from PET-MAD (96 atoms): 889 s on 4 vCPUs (AMD EPYC).", "r²SCAN single points in our DFT code, with a search for lower electronic states (96 atoms): 331 s on 8 vCPUs (AMD EPYC).", "the phases, bands and saddle relaxed again in PBEsol, in our DFT code, with steps from PET-MAD (96 atoms): 662 s on 4 vCPUs (AMD EPYC).", "PBEsol single points in our DFT code, with a search for lower electronic states (96 atoms): 74 s on 8 vCPUs (AMD EPYC).", "the phases, bands and saddle relaxed again in LDA, in our DFT code, with steps from PET-MAD (96 atoms): 710 s on 4 vCPUs (AMD EPYC).", "LDA single points in our DFT code, with a search for lower electronic states (96 atoms): 68 s on 8 vCPUs (AMD EPYC).", "HSE06 single points in our DFT code, with a search for lower electronic states (96 atoms): 51 s on one H200.", "r²SCAN+rVV10 single points in our DFT code, with a search for lower electronic states and Berry phases (96 atoms): 501 s on 8 vCPUs (AMD EPYC).", "r²SCAN single points in our DFT code, with a search for lower electronic states and Berry phases (96 atoms): 426 s on 8 vCPUs (AMD EPYC).", "PBEsol single points in our DFT code, with a search for lower electronic states and Berry phases (96 atoms): 149 s on 8 vCPUs (AMD EPYC).", "LDA single points in our DFT code, with a search for lower electronic states and Berry phases (96 atoms): 188 s on 8 vCPUs (AMD EPYC)."]}